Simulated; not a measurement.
{"formula": "Cs2ZrI6", "space_group": "Fm-3m", "property": "orbital make-up of the electronic states", "method": {"name": "r²SCAN+rVV10, with Löwdin's projections of the states", "program": "our DFT code", "known_error": "In our tests on 61 crystals, our DFT code and VASP agreed within 0.05 eV on a centre and 1 point on a share nine times in ten, but another choice of orbitals often changes a share by 10 to 60% of itself, and typically moves a centre by 0.1 eV, or by 0.3 for an early metal's d and 0.7 for a metal's p."}, "notes": ["Our DFT code projects the states on free atoms' orbitals, made orthogonal by Löwdin's method, and our own script averages over energy, so counts and shares are approximate.", "A shell's centre is the mean energy of the middle 80% of its filled states, over all its element's atoms, and its marks are the means around their 10% and 90% points. Its count includes its share of the bonds, so a formally empty shell has one too.", "Energies are from the valence-band top, and states are counted down to −17 eV. A shell may have gaps between its marks, so its centre is a mean and needn't be a level. Weight in a distant band can pull a mark far out, and the centre too.", "The shares of the highest filled and the lowest empty state are means over any states that are degenerate with them. Those within 0.3 eV can differ, since a flatter band nearby can outweigh that state.", "The rest of the states lies in shells that aren't named, such as most elements' outer s, or in no orbital, as between the atoms. Most metals' empty p shells aren't projected on, so their neighbours' counts and shares take in part of that weight.", "The empty d shell of Cs isn't projected on, so the other atoms' shares take in part of that weight.", "These states are calculated without spin–orbit coupling, which would split Cs 5p and I 5p.", "The remaining notes are on the crystal's structure and ground state.", "The gap of a halide in r²SCAN+rVV10 is typically 25 to 35% too narrow, by our tests.", "With spin–orbit coupling a gap in r²SCAN+rVV10 is usually too narrow, so it needn't be nearer the real one than the gap without."], "structure": {"cell": {"a": 11.603}, "sites": [["Cs", "8c", 0.25, 0.25, 0.25], ["Zr", "4a", 0, 0, 0], ["I", "24e", 0.2469, 0, 0]], "relaxed_in": "r²SCAN+rVV10", "starting_structure": "a calculated one from the Materials Project"}, "values": {"filled_shells": {"Cs 5p": {"electrons_per_atom": 6.0, "centre_eV": -7.5, "lower_mark_eV": -7.5, "upper_mark_eV": -7.5}, "Zr 4d": {"electrons_per_atom": 2.6, "centre_eV": null, "lower_mark_eV": null, "upper_mark_eV": -1.6}, "I 5p": {"electrons_per_atom": 5.4, "centre_eV": -1.48, "lower_mark_eV": -2.7, "upper_mark_eV": -0.4}}, "shares_within_0.3_eV_of_the_valence_band_top_percent": {"I 5p": 99, "the rest": 1}, "shares_within_0.3_eV_of_the_conduction_band_bottom_percent": {"Zr 4d": 79, "I 5p": 15, "the rest": 5}, "shares_of_the_highest_filled_state_percent": {"I 5p": 100}, "shares_of_the_lowest_empty_state_percent": {"Zr 4d": 83, "I 5p": 9, "the rest": 8}}, "ground_state": {"method": "r²SCAN+rVV10", "program": "our DFT code", "energy_above_hull_meV_per_atom": 0, "magnetic_order": "none"}, "notes_on_the_results": {"notes": ["Part of Zr 4d lies far down, among the s bands, which pull its lower mark down to −7.5 eV, and can pull its centre too, which comes out at −2.38 eV, so neither is given as a value.", "The highest energy at which Cs 5p holds most of the states is −7.42 eV, and the next band begins 3.65 eV above that."]}, "run_times": {"this_property": ["Our DFT code, r²SCAN+rVV10 single point with density of states (9 atoms, 4×4×4 k-mesh, 9×9×9 k-mesh for the density of states): 28 s on 16 vCPUs (Intel Xeon)."]}}